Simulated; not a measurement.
{"formula": "YInSe3", "space_group": "P3m1", "property": "lattice thermal conductivity", "of": {"temperature_K": 600}, "method": {"name": "the phonons' Boltzmann equation with three-phonon, four-phonon and isotope scattering, and wave-like tunnelling between branches, on forces from r²SCAN+rVV10", "program": "The DFT code, phono3py 4.13 and FourPhonon 1.3, with our own scripts for the force constants", "known_error": "In our test of r²SCAN+rVV10 near 300 K on 14 crystals of layers or chains, and none of molecules, it was typically a factor of 1.4 from the measured value, and mostly too high."}, "notes": ["The crystal is taken as perfectly ordered, and any mixing of its elements on one kind of site, as in a solid solution, would usually lower the conductivity, and greatly if their masses differ widely.", "The conductivity is a mean over directions, for the perfect lattice as it is at 0 K, whether or not that survives to this temperature.", "The force constants were fitted to the forces in 166 randomly displaced supercells, with Born charges found by perturbation theory with r²SCAN.", "Across weak bonds the value is the least sure: in three layered crystals, other random supercells moved it by 11 to 24%, and the ratio of the best direction to the worst by up to 37%.", "The strongest bonds set the cubic forces' share, which says little of a loosely held atom.", "The carriers' medians are weighted by the heat that each mode carries, and that of the free path needn't be the product of the other two. These medians follow whichever modes still carry the heat, so more scattering can raise them.", "The carriers' speed along a direction is only its part that way, and the figures that name no direction are of the mean.", "Branches are counted from the lowest at each wavevector.", "The phonons' mesh has 2,527 wavevectors, and a listed mode's share of the heat is that of all its equivalent wavevectors together. The modes nearest Γ also stand for the longer waves that the mesh misses, so their shares, and those of the lowest frequencies, depend on the mesh. The four-phonon rates are sampled at random, so the lifetime and share of a mode that is scattered mostly that way can be far off.", "Tunnelling between branches is in the conductivity, and is left out of the shares of the heat and of the medians.", "An element's sites are numbered in the order in which the structure lists them.", "Wavevectors q are in the reciprocal axes of the conventional cell."], "caution": "The crystal's structure or ground state is in some doubt; see the notes after the results.", "structure": {"cell": {"a": 4.145, "c": 9.659}, "sites": [["Y", "1a", 0, 0, 0], ["In", "1b", "1/3", "2/3", 0.4369], ["Se", "1a", 0, 0, 0.5527], ["Se", "1b", "1/3", "2/3", 0.1744], ["Se", "1c", "2/3", "1/3", 0.8544]], "relaxed_in": "r²SCAN+rVV10", "starting_structure": "a calculated one from the Alexandria database"}, "values": {"conductivity_W_per_m_K": 2.6, "conductivity_by_axis_W_per_m_K": {"a": 3.6, "b": 3.6, "c": 0.64}, "isotopically_pure_conductivity_W_per_m_K": 2.6, "conductivity_in_100_nm_grains_W_per_m_K": 2.0, "conductivity_by_axis_within_one_100_nm_grain_W_per_m_K": {"a": 2.8, "b": 2.8, "c": 0.45}, "frequency_below_which_heat_is_carried_in_100_nm_grains_cm-1": {"50%": 48, "90%": 81}, "percent_of_heat_by_the_lowest_three_branches_in_100_nm_grains": 62, "lattice_thermal_diffusivity_mm2_per_s": 1.8, "isochoric_heat_capacity_MJ_per_m3_K": 1.43, "heat_carriers": {"median_free_path_nm": 18, "median_speed_km_per_s": 1.7, "median_lifetime_ps": 9.8, "percent_of_heat_capacity_that_carries_half_the_heat": 3.0}, "heat_carriers_along_the_best_direction": {"median_speed_km_per_s": 1.5, "median_lifetime_ps": 9.2, "percent_of_heat_capacity_that_carries_half_the_heat": 2.1}, "heat_carriers_along_the_worst_direction": {"median_speed_km_per_s": 1.1, "median_lifetime_ps": 22, "percent_of_heat_capacity_that_carries_half_the_heat": 0.22}, "frequency_below_which_heat_is_carried_cm-1": {"50%": 44, "90%": 77}, "percent_of_heat_by_frequency_cm-1": {"0 to 20": 17, "20 to 40": 28, "40 to 60": 30, "60 to 80": 16, "80 to 100": 3, "100 to 120": 1, "over 120": 4}, "percent_of_heat_by_branch": {"1": 18, "2": 29, "3": 19, "4": 17, "5": 11, "6": 1, "7 to 15": 4}, "modes_that_carry_the_most_heat": [{"branch": 3, "at": "q = (1/19, 0, 0)", "equivalent_wavevectors": 6, "frequency_cm-1": 19, "speed_km_per_s": 3.9, "lifetime_ps": 53, "percent_of_heat": 4.4}, {"branch": 2, "at": "q = (1/19, 0, 0)", "equivalent_wavevectors": 6, "frequency_cm-1": 10, "speed_km_per_s": 2.2, "lifetime_ps": 100, "percent_of_heat": 2.6}, {"branch": 3, "at": "q = (1/19, 0, 1/7)", "equivalent_wavevectors": 6, "frequency_cm-1": 24, "speed_km_per_s": 3.5, "lifetime_ps": 33, "percent_of_heat": 2.0}, {"branch": 3, "at": "q = (0, 1/19, 1/7)", "equivalent_wavevectors": 6, "frequency_cm-1": 21, "speed_km_per_s": 3.2, "lifetime_ps": 28, "percent_of_heat": 1.3}, {"branch": 2, "at": "q = (0, 1/19, 1/7)", "equivalent_wavevectors": 6, "frequency_cm-1": 15, "speed_km_per_s": 2.1, "lifetime_ps": 50, "percent_of_heat": 1.1}, {"branch": 2, "at": "q = (1/19, 1/19, 1/7)", "equivalent_wavevectors": 12, "frequency_cm-1": 20, "speed_km_per_s": 2.4, "lifetime_ps": 25, "percent_of_heat": 1.1}, {"branch": 1, "at": "q = (1/19, 0, 0)", "equivalent_wavevectors": 6, "frequency_cm-1": 7, "speed_km_per_s": 1.6, "lifetime_ps": 59, "percent_of_heat": 0.8}, {"branch": 4, "at": "q = (1/19, 1/19, 1/7)", "equivalent_wavevectors": 12, "frequency_cm-1": 35, "speed_km_per_s": 2.8, "lifetime_ps": 13, "percent_of_heat": 0.8}], "heat_capacity_weighted_anharmonic_linewidth_percent_of_frequency": 3.0, "cubic_forces_at_classical_thermal_displacements_percent_of_harmonic": 28, "four_phonon_percent_of_heat_carrying_phonons_scattering": 18, "tunnelling_percent_of_conductivity": 3}, "ground_state": {"method": "r²SCAN+rVV10", "program": "dft", "energy_above_hull_meV_per_atom": 29, "magnetic_order": "none"}, "notes_on_the_results": {"notes": ["The conductivity would be 26% higher without four-phonon scattering, and 10% lower in the relaxation-time approximation.", "Our own correction for the longest sound waves, which phono3py's mesh samples poorly, gives 6% of the conductivity.", "The grains' walls are taken to scatter every phonon. The conductivity in grains includes 0.09 W/(m K) of tunnelling, which was calculated again with the walls' scattering added to the modes' widths. The values by axis within one grain include tunnelling.", "Tunnelling isn't calculated again for the mean values without four-phonon scattering and with one isotope of each element, but is held at 0.09 W/(m K).", "By the fitted force constants, the lowest optical mode at Γ is 29 cm⁻¹, moving the atoms mostly perpendicular to c, with 47% of its kinetic energy on Se (20% on Se1 and 15% on Se2), 36% on In and 17% on Y; and the lowest mode of the waves that double the cell, at A, is 20 cm⁻¹, moving the atoms mostly perpendicular to c, with 49% of its kinetic energy on Se (21% on Se1 and 15% on Se2), 35% on In and 16% on Y. Under 40 cm⁻¹ the fit can be off by tens of cm⁻¹, and can hide a weak instability. A mode can be low because its atoms are heavy, so these shares needn't show which atom is held most loosely.", "A separate calculation of its harmonic spectrum, by frozen waves, found no imaginary mode at its own wavevectors.", "The remaining notes are on the crystal's structure and ground state.", "At its size, the gap in r²SCAN+rVV10 is typically 20 to 40% too narrow, by our tests, and can be under half the real one."]}, "run_times": {"this_property": ["Drawing of randomly displaced supercells: 1 s on 4 vCPUs (AMD EPYC).", "r²SCAN+rVV10 single point, 84 runs: from 6 s (30 atoms, 8 k-points) to 70 s (30 atoms, 36 k-points) on 16 vCPUs, summing to 21 min.", "r²SCAN+rVV10 single point, 86 runs: from 20 s (20 atoms, 2×2×2 k-mesh) to 60 s (25 atoms, 8 k-points) on 4 vCPUs (Intel Xeon), summing to 53 min.", "r²SCAN DFPT permittivity and Born charges with their ground state (5 atoms, 243 k-points, 576-point k-mesh for the density and further k-points of its own for the field's response): 42 s on 16 vCPUs (AMD EPYC).", "phono3py and FourPhonon, phonon Boltzmann transport with three-phonon scattering and randomly sampled four-phonon processes, after a fit of force constants to given forces (5 atoms, 2,527 three-phonon q-points): 2.5 min on 16 vCPUs (Intel Xeon).", "Together these used 9.9 vCPU-hours."]}}